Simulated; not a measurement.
{"formula": "NiMn2Ti3(PO4)6", "space_group": "R3", "property": "relaxed structure and formation energy", "method": {"name": "r²SCAN+U (U = 2.4 eV on Ni, 1.7 eV on Mn and 1.4 eV on Ti)", "program": "dft", "known_error": "On oxides and halides with a U in our tests, it missed measured formation enthalpies by 0.03 eV per atom and volumes by 1% on average. Its competing phases and elements may have used one too. Put on one zero, their energies agreed within 0.13 meV per atom in nine of ten, but about one magnetic run in fifty ended in another state."}, "notes": ["A learned potential took the relaxation's first steps, and DFT finished it. No distortion of lower symmetry was looked for, except any that an order of spins or orbitals brings, so the crystal may be unstable against one.", "The hull is built from a list of measured and predicted phases of these elements, in the same method. Most of those were relaxed by a learned potential and then loosely by DFT, which in a few left the potential's cell as it was.", "The energies of the metals with a U, and of O₂, F₂ and Cl₂, each have a shift that is fitted to measured formation enthalpies.", "A label such as Mn1 counts that element's sites, in the structure's order.", "The formation energy is relative to Ni's fitted energy, Mn's fitted energy, Ti's fitted energy, black P (measured enthalpies usually start from red P or else from white P, which lies higher) and O₂'s fitted energy.", "Our list of phases has no other structure of this formula, so none was compared.", "The relaxed crystal is itself among the listed phases, one from the Materials Project.", "In our tests on oxides, the gap in r²SCAN with a U missed measured ones by 0.5 eV on average, and was about as often too wide as too narrow.", "r²SCAN+U can choose the wrong magnetic order, or give one to a crystal that really has none."], "caution": "Some of these results are doubtful; see the notes after them.", "structure": {"cell": {"a": 8.566, "c": 20.934}, "sites": [["Ni", "3a", 0, 0, 0.0019], ["Mn", "3a", 0, 0, 0.1403], ["Mn", "3a", 0, 0, 0.6426], ["Ti", "3a", 0, 0, 0.2872], ["Ti", "3a", 0, 0, 0.4977], ["Ti", "3a", 0, 0, 0.7906], ["P", "9b", 0.0003, 0.2932, 0.8961], ["P", "9b", 0.0028, 0.7085, 0.3935], ["O", "9b", -0.0006, 0.1879, 0.8355], ["O", "9b", 0.0035, 0.8117, 0.3331], ["O", "9b", 0.0224, 0.8256, 0.4518], ["O", "9b", 0.0048, 0.1771, 0.5616], ["O", "9b", 0.0292, 0.8339, 0.069], ["O", "9b", 0.1362, 0.4587, 0.6231], ["O", "9b", 0.1736, 0.4804, 0.8888], ["O", "9b", 0.1709, 0.6868, 0.3884]], "relaxed_in": "r²SCAN+U (U = 2.4 eV on Ni, 1.7 eV on Mn and 1.4 eV on Ti)", "before_relaxation": {"source": "a calculated one from the Materials Project", "space_group": "R3", "cell": {"a": 8.63, "c": 21.166}, "sites": [["Ni", "3a", 0, 0, 0], ["Mn", "3a", 0, 0, 0.1396], ["Mn", "3a", 0, 0, 0.643], ["Ti", "3a", 0, 0, 0.2875], ["Ti", "3a", 0, 0, 0.4977], ["Ti", "3a", 0, 0, 0.7908], ["P", "9b", 0.0002, 0.293, 0.8954], ["P", "9b", 0.0008, 0.7069, 0.3935], ["O", "9b", 0.0021, 0.1898, 0.8346], ["O", "9b", 0.0021, 0.8129, 0.334], ["O", "9b", 0.0086, 0.8175, 0.4522], ["O", "9b", 0.0149, 0.1813, 0.5618], ["O", "9b", 0.0228, 0.8321, 0.0673], ["O", "9b", 0.1355, 0.4636, 0.6215], ["O", "9b", 0.1691, 0.4832, 0.8885], ["O", "9b", 0.1729, 0.6923, 0.3889]]}}, "values": {"formation_energy_eV_per_atom": -2.637, "energy_above_hull_meV_per_atom": 12, "band_gap_eV": 2.53, "gap_is_direct": true, "least_direct_gap_eV": 2.53, "density_g_per_cm3": 3.3, "volume_Å3_per_atom": 12.32, "magnetic_order": "ferromagnetic", "kind_of_order_is_decided_in_this_method": false, "net_moment_μB_per_formula_unit": 12.0, "dimensions_of_bonding": 3, "is_polar": true, "nearest_neighbours_Å": {"P–O": 1.48, "Ti–O": 1.87, "Ni–O": 1.98, "Mn–O": 2.16}, "neighbours": {"Ni": "6 O (3 at 1.98 and 3 at 2.10 Å) [NiO₆ octahedron, angles 80 to 99°]", "Mn1": "6 O (3 at 2.16 and 3 at 2.27 Å)", "Mn2": "6 O (3 at 2.23 and 3 at 2.26 Å)", "Ti1 and Ti2": "6 O at 1.87 to 2.02 Å [TiO₆ octahedron, angles 80 to 96°]", "Ti3": "6 O (3 at 1.87 and 3 at 2.07 Å) [TiO₆ octahedron, uneven bonds, angles 77 to 97°]", "P1 and P2": "4 O at 1.48 to 1.56 Å", "O1, O2 and O3": "1 P at 1.54 to 1.55 Å and 1 Ti at 1.87 to 1.89 Å (P–O–Ti 155 to 156°)", "O4, O7 and O8": "1 P at 1.54 to 1.56 Å, 1 Ti at 2.01 to 2.07 Å and 1 Mn at 2.23 to 2.27 Å", "O5": "1 P at 1.51 Å, 1 Ni at 2.10 Å and 1 Mn at 2.16 Å", "O6": "1 P at 1.48 Å and 1 Ni at 1.98 Å (P–O–Ni 150°)"}, "shortest_distances_of_other_pairs_Å": {"Ni–Mn": 2.9, "Mn–Ti": 3.03}, "lowest_mixture_of_other_formulas": [{"formula": "MnTi4(PO4)6", "space_group": "R-3", "share_of_atoms": 0.556, "formation_energy_eV_per_atom": -2.8, "structure_is_from": "the Materials Project"}, {"formula": "Mn2P2O7", "space_group": "C2/m", "share_of_atoms": 0.218, "formation_energy_eV_per_atom": -2.459}, {"formula": "NiTi2O2(PO4)2", "space_group": "P2_1/c", "share_of_atoms": 0.149, "formation_energy_eV_per_atom": -2.706, "structure_is_from": "the Materials Project"}, {"formula": "Ni3(PO4)2", "space_group": "P2_1/c", "share_of_atoms": 0.077, "formation_energy_eV_per_atom": -1.996, "structure_is_from": "the Materials Project"}], "energy_above_that_mixture_meV_per_atom": 12}, "notes_on_the_results": {"notes": ["Another state ties with parallel spins, which are shown by convention.", "Through its 6 O, Ni shares a face with 1 Mn, and corners with 6 P. Through its 6 O, Mn1 shares faces with 1 Ni and 1 Ti, and corners with 6 P. Through its 6 O, Mn2 shares faces with 2 Ti, and corners with 6 P. Through its 6 O, each Ti shares a face with 1 Mn, and corners with 6 P. Through its 4 O, each P shares corners with 1 Ni, 2 Mn and 3 Ti.", "The magnetic order is undecided, since the lowest states are too close to rank with confidence.", "Occupations of the d shells' natural orbitals, out of 1 for each spin, with U = 1.7 eV on Mn and 2.4 eV on Ni and 1.4 eV on Ti: Ni, majority 1.00 × 3, 0.99 × 2 and minority 1.00 × 2, 0.99, 0.11 × 2; Mn1, majority 1.00 × 2, 0.99 × 3 and minority 0.07 × 2, 0.02 × 3; Mn2, majority 1.00 × 2, 0.99 × 3 and minority 0.07 × 2, 0.02 × 3; Ti1, 0.27 × 2, 0.18 × 2, 0.14 in both spins. Other sites are left out.", "The band gap is direct, at a point near k = (0, 0, 0.23). Both edges of the gap belong to the majority spin. Here k is in the reciprocal axes of the conventional cell."]}, "run_times": {"relaxation_and_ground_state": ["The learned potential PET-OMat, first guess at the structure, which DFT may not use (36 atoms): 10 s on 4 vCPUs (Intel Xeon).", "r²SCAN+U single point, 21 runs (spin-polarised): from 14 s (36 atoms, 3×3×3 k-mesh, light settings) to 75 s (36 atoms, 98 k-points) on 16 vCPUs (AMD EPYC), summing to 14 min.", "r²SCAN+U relaxation (36 atoms, 3×3×3 k-mesh, spin-polarised, 8 steps): 43 s on 16 vCPUs (AMD EPYC).", "r²SCAN+U single point with band energies, 3 runs (36 atoms, 98 k-points, spin-polarised): from 52 s (bands at 14 k-points) to 67 s (bands at 45 k-points) on 16 vCPUs (AMD EPYC), summing to 3.0 min.", "Together these used 4.9 vCPU-hours."]}}